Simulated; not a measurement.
{"formula": "MnAgAu4Al2", "space_group": "R-3m", "property": "electric field gradients and quadrupole couplings", "method": {"name": "r²SCAN", "program": "dft", "known_error": "These runs use the DFT code's usual PAW data, as the ground state did."}, "notes": ["The gradients are for atoms at rest. Vzz is the tensor's principal value of largest size. A coupling is the size of eQVzz/h, for the isotope's tabulated quadrupole moment Q (Stone, IAEA, INDC(NDS)-0833, 2021). A site's number counts its element's sites in the structure's order.", "Spin–orbit coupling is left out, which can move the gradients at and beside Au. In our tests it moved some heavy elements' by next to nothing, and Bi's in Bi₂Se₃ by over half.", "The gradients are those of the magnetic state, whose order, uneven filling of the orbitals or slight distortion can give a site a gradient or an asymmetry that the structure's symmetry forbids. Where it makes a site's atoms differ, the largest is given. An NQR line leaves out the hyperfine field of that order, which would split it.", "The remaining notes are on the crystal's structure and ground state.", "r²SCAN can give a metal moments that are too large, or that the real one lacks, and can choose the wrong order."], "caution": "Some of these results are doubtful; see the notes after them.", "structure": {"cell": {"a": 4.524, "c": 22.236}, "sites": [["Mn", "3a", 0, 0, 0], ["Ag", "3b", 0, 0, 0.5], ["Au", "6c", 0, 0, 0.1203], ["Au", "6c", 0, 0, 0.3701], ["Al", "6c", 0, 0, 0.2483]], "relaxed_in": "r²SCAN", "starting_structure": "a calculated one from the Alexandria database"}, "values": {"sites": {"Mn": {"Vzz_1e21_V_per_m2": -0.67, "asymmetry": 0.0, "isotope": "55Mn", "quadrupole_coupling_size_MHz": 5.36, "highest_NQR_line_MHz": 1.61}, "Ag": {"Vzz_1e21_V_per_m2": 1.01, "asymmetry": 0.0}, "Au1": {"Vzz_1e21_V_per_m2": -1.23, "asymmetry": 0.0, "Vzz_axis": "along c (along its bonds to Al and Mn)", "isotope": "197Au", "quadrupole_coupling_size_MHz": 16.3, "highest_NQR_line_MHz": 8.13}, "Au2": {"Vzz_1e21_V_per_m2": 2.46, "asymmetry": 0.0, "Vzz_axis": "along c (along its bonds to Ag and Al)", "isotope": "197Au", "quadrupole_coupling_size_MHz": 32.6, "highest_NQR_line_MHz": 16.3}, "Al": {"Vzz_1e21_V_per_m2": 0.06, "asymmetry": 0.0, "isotope": "27Al", "quadrupole_coupling_size_MHz": 0.216, "highest_NQR_line_MHz": 0.065}}}, "ground_state": {"method": "r²SCAN", "program": "dft", "energy_above_hull_meV_per_atom": 38, "magnetic_order": "antiferromagnetic"}, "notes_on_the_results": {"notes": ["By Löwdin's projections in the DFT code, Au1's d orbitals hold 9.67 electrons, and dxy + dx²−y² − (dxz + dyz)/2 − dz² is 0.00, with z along the axis of Vzz; Au2's d orbitals hold 9.67 electrons, and dxy + dx²−y² − (dxz + dyz)/2 − dz² is 0.00, with z along the axis of Vzz. These counts move charge from anions to cations, so they compare only between sites with like neighbours, and to about 0.03 electron. A positive imbalance makes Vzz more positive, but uneven p orbitals, which aren't counted, often outweigh it.", "The gradient at Au1 and Au2 is less sure than the known error says. Those of linear gold(I) were 11 to 38% too small, and those of square-planar gold(III) up to 1.9 mm/s off, most of all where the measured one is near zero.", "At Mn, Ag and Al, a coarser mesh of k-points may change the gradient by up to a quarter, or by 0.04 × 10²¹ V/m² where it is small."]}, "run_times": {"this_property": ["r²SCAN single point with electric field gradients (16 atoms, 784 k-points, spin-polarised): 91 s on 16 vCPUs (Intel Xeon).", "r²SCAN single point with electric field gradients on a coarser k-mesh as a check (16 atoms, 432 k-points, spin-polarised): 67 s on 16 vCPUs (Intel Xeon).", "r²SCAN single point (16 atoms, 432 k-points, spin-polarised): 61 s on 16 vCPUs (AMD EPYC).", "Together these used 58 vCPU-minutes."]}}